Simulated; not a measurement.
{"formula": "NiGeF6", "space_group": "R-3", "property": "magnetic ordering temperature, exchange couplings and magnons", "method": {"name": "r²SCAN+U (U = 2.4 eV on Ni) fit to collinear orders' energies, with a classical Monte Carlo", "program": "The DFT code and UppASD 6.0.2", "known_error": "On oxides and fluorides with a U it was mostly too low, and came within a quarter of the measured ordering temperature for 7 of 9 in our first test but only 1 of 11 in a second, where it gave 0.1 to 2 times the measured one, and it was far too high for a ferromagnetic iodide."}, "notes": ["The couplings are from the energies of collinear orders, with the relaxed crystal held. 20 runs were made, in cells of up to 32 atoms. The k-meshes have 24 to 60 points.", "The magnons are from linear spin-wave theory without anisotropy.", "The Curie–Weiss temperature is much rougher than an ordering temperature, and can have the wrong sign where couplings compete.", "A coupling's neighbours are the number of such pairs that an atom of its first site has, on average.", "With the same couplings, quantum spins S would have mean-field and Curie–Weiss temperatures (S + 1)/S times as large as these classical ones.", "With a U the couplings and magnons may still be too strong. Classical spins order too low, which can hide that in the temperature.", "The remaining notes are on the crystal's structure and ground state.", "In our tests on five chlorides and bromides, the gap in r²SCAN with a U was up to 1.5 eV too narrow. We have tested no fluoride, whose gap may be several eV too narrow.", "r²SCAN+U can choose the wrong magnetic order, or give one to a crystal that really has none."], "values": {"neel_temperature_K": 1.8, "mean_field_temperature_K": 3.0, "curie_weiss_temperature_K": -4.4, "model_keeps_the_order": true, "magnon_bandwidth_meV": 0.96, "fastest_magnon_speed_km_per_s": 0.64, "slowest_magnon_speed_km_per_s": 0.17, "mean_spins_with_what_they_induce_μB": {"Ni": 2.0}, "chief_couplings": [{"pair": "Ni–Ni", "distance_Å": 4.91, "neighbours": 6, "spins": "parallel", "J_meV": -0.03}, {"pair": "Ni–Ni", "distance_Å": 5.24, "neighbours": 6, "spins": "opposed", "J_meV": -0.17}, {"pair": "Ni–Ni", "distance_Å": 7.18, "neighbours": 6, "spins": "opposed", "J_meV": 0.01}]}, "structure": {"cell": {"a": 4.914, "c": 13.203}, "sites": [["Ni", "3a", 0, 0, 0], ["Ge", "3b", 0, 0, 0.5], ["F", "18f", 0.0212, 0.382, 0.2454]], "relaxed_in": "r²SCAN+U (U = 2.4 eV on Ni)", "starting_structure": "a calculated one, made by putting other elements into a structure from the Materials Project or the Crystallography Open Database and relaxing it with the learned potential PET-OMat"}, "ground_state": {"method": "r²SCAN+U", "program": "dft", "energy_above_hull_meV_per_atom": 0, "magnetic_order": "antiferromagnetic"}, "notes_on_the_results": {"notes": ["They are fitted to E = −Σ J e·e over pairs of unit vectors, so a positive J favours parallel spins. There are 7 couplings, out to 9.2 Å, which take in those of longer bonds. Of the couplings, 4 are too small to tell from none, and taken as none. The fit misses the energies by 0.00 meV per spin, where those energies span 0.96 meV per spin.", "All of one atom's couplings add up to: Ni +0.78 meV. In such a sum each counts as positive where it favours this order. In the model, parallel spins lie 0.96 meV per spin above this order, with the structure held.", "In the model this order is stable against every small turn, so no spiral, canting or other order lies lower."]}, "run_times": {"this_property": ["r²SCAN+U single point, 4 runs (spin-polarised): from 11 s (16 atoms, 50 k-points) to 17 s (32 atoms, 25 k-points) on 4 vCPUs (AMD EPYC), summing to 55 s.", "r²SCAN+U single point, 16 runs (spin-polarised): from 8 s (16 atoms, 60 k-points) to 15 s (32 atoms, 36 k-points) on 16 vCPUs, summing to 3.1 min.", "UppASD, classical Heisenberg Monte Carlo temperature scan with the model's ground state and spin waves (2 spins and 18 couplings per cell, supercells of some thousands of spins): 19 s on 16 vCPUs (AMD EPYC).", "Together these used 58 vCPU-minutes."]}}